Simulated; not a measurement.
{"formula": "Ca6Sn2NH", "space_group": "Fm-3m", "property": "relaxed structure and formation energy", "method": {"name": "r²SCAN", "program": "dft", "known_error": "On compounds other than oxides and halides in our tests, it missed measured formation enthalpies by 0.06 eV per atom and volumes by 1.6% on average. Its competing phases and elements may have used any of our builds. Put on one zero, their energies agreed within 0.13 meV per atom in nine of ten, but about one magnetic run in fifty ended in another state."}, "notes": ["A learned potential took the relaxation's first steps, and DFT finished it. No distortion of lower symmetry was looked for, except any that an order of spins or orbitals brings, so the crystal may be unstable against one.", "The values with spin–orbit coupling rest on a further run, with no atom moved. All the others leave it out.", "The hull is built from a list of measured and predicted phases of these elements, in the same method. Most of those were relaxed by a learned potential and then loosely by DFT, which in a few left the potential's cell as it was.", "Our list of phases has no other structure of this formula, so none was compared."], "values": {"formation_energy_eV_per_atom": -0.924, "energy_above_hull_meV_per_atom": 0, "cohesive_energy_eV_per_atom": 3.54, "band_gap_eV": 0.72, "gap_is_direct": true, "least_direct_gap_eV": 0.72, "density_g_per_cm3": 3.46, "volume_Å3_per_atom": 23.64, "magnetic_order": "none", "formation_energy_with_spin_orbit_eV_per_atom": -0.924, "band_gap_with_spin_orbit_eV": 0.63, "least_direct_gap_with_spin_orbit_eV": 0.63, "dimensions_of_bonding": 3, "is_polar": false, "nearest_neighbours_Å": {"Ca–N": 2.36, "Ca–H": 2.55, "Ca–Sn": 3.47}, "neighbours": {"Ca": "1 N at 2.36 Å, 1 H at 2.55 Å, 4 Ca at 3.34 Å and 4 Sn at 3.47 Å", "Sn": "12 Ca at 3.47 Å [cuboctahedron]", "N": "6 Ca at 2.36 Å [NCa₆ octahedron]", "H": "6 Ca at 2.55 Å [HCa₆ octahedron]"}, "lowest_mixture_of_other_formulas": [{"formula": "Ca9Sn3N2", "space_group": "P-3m1", "share_of_atoms": 0.7, "formation_energy_eV_per_atom": -0.92, "structure_is_from": "Alexandria"}, {"formula": "Ca3SnH2", "space_group": "Cmcm", "share_of_atoms": 0.3, "formation_energy_eV_per_atom": -0.749, "structure_is_from": "the Materials Project"}], "energy_above_that_mixture_meV_per_atom": -55}, "structure": {"cell": {"a": 9.816}, "sites": [["Ca", "24e", 0.2402, 0, 0], ["Sn", "8c", 0.25, 0.25, 0.25], ["N", "4a", 0, 0, 0], ["H", "4b", 0.5, 0.5, 0.5]], "relaxed_in": "r²SCAN", "before_relaxation": {"source": "a calculated one from the Alexandria database", "space_group": "Fm-3m", "cell": {"a": 9.866}, "sites": [["Ca", "24e", 0.2406, 0, 0], ["Sn", "8c", 0.25, 0.25, 0.25], ["N", "4a", 0, 0, 0], ["H", "4b", 0.5, 0.5, 0.5]]}}, "notes_on_the_results": {"notes": ["The formation energy is relative to fcc Ca, grey Sn, N₂ molecules and H₂ molecules.", "The relaxed crystal is itself among the listed phases, one from Alexandria.", "No moments survive from a start with parallel spins.", "The band gap is direct, at Γ.", "At its size, the gap in r²SCAN is typically 20 to 40% too narrow, by our tests, and can be under half the real one."]}, "run_times": {"relaxation_and_ground_state": ["The learned potential PET-MAD, first guess at the structure, which DFT may not use (10 atoms): 12 s on 4 vCPUs (AMD EPYC).", "r²SCAN single point, 2 runs (10 atoms, 4×4×4 k-mesh): 3 s and 18 s (spin-polarised) on 4 vCPUs.", "r²SCAN relaxation, 2 runs (10 atoms): 6 s (6×6×6 k-mesh, 2 steps) and 7 s (5×5×5 k-mesh, 5 steps) on 4 vCPUs (AMD EPYC).", "r²SCAN single point with band energies, 2 runs (10 atoms, 5×5×5 k-mesh): 8 s (bands at 2 k-points) and 18 s (bands at 29 k-points) on 4 vCPUs (Intel Xeon).", "r²SCAN+SOC single point with band energies (10 atoms, 4×4×4 k-mesh, bands at 6 k-points): 9 s on 4 vCPUs (AMD EPYC).", "Together these used 5.4 vCPU-minutes."]}}